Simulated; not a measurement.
{"formula": "Na3Pa2NbN6", "space_group": "C2/m", "property": "Bader charges", "method": {"name": "r²SCAN, with Bader's analysis of the density", "program": "our DFT code", "known_error": "In our tests on over 100 crystals, our DFT code's and VASP's mean charges of an element differed by 0.01 e in the median, and by about 0.3 e at most, in perchlorates, where our DFT code's match a calculation with all the electrons."}, "notes": ["A Bader charge is not an oxidation state: in a salt it's usually smaller, and in an alloy it also counts how the atoms share the space.", "Our own script averages the atoms' charges, and gives any maximum of the density on a bond between two like atoms of a non-metal or metalloid to those atoms.", "The values leave out spin–orbit coupling.", "The remaining notes are on the crystal's structure and ground state.", "Few compounds of Pa have been made, so a missing competing phase is likelier than usual.", "The gap in r²SCAN is typically 20 to 30% too narrow, by our tests.", "With spin–orbit coupling a gap in r²SCAN is usually too narrow, so it needn't be nearer the real one than the gap without."], "structure": {"cell": {"a": 5.915, "b": 10.262, "c": 5.969, "beta": 108.95}, "sites": [["Na", "2a", 0, 0, 0], ["Na", "4g", 0, 0.3435, 0], ["Pa", "4h", 0, 0.1669, 0.5], ["Nb", "2d", 0, 0.5, 0.5], ["N", "4i", 0.2444, 0, 0.6877], ["N", "8j", 0.22, 0.3419, 0.6886]], "relaxed_in": "r²SCAN", "starting_structure": "a calculated one from the Alexandria database"}, "values": {"mean_charges_e": {"Na": 0.85, "Pa": 2.51, "Nb": 2.39, "N": -1.66}, "mean_basin_volumes_Å3": {"Na": 8.8, "Pa": 16.8, "Nb": 10.7, "N": 16.8}}, "ground_state": {"method": "r²SCAN", "program": "our DFT code", "energy_above_hull_meV_per_atom": 29, "magnetic_order": "none"}, "run_times": {"this_property": ["Our DFT code, r²SCAN single point with Bader charges (12 atoms, 240 k-points): 58 s on 4 vCPUs (Intel Xeon)."]}}